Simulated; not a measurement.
{"formula": "BaAu2Bi2", "space_group": "P2_1/m", "property": "Bader charges", "method": {"name": "r²SCAN+rVV10, with Bader's analysis of the density", "program": "our DFT code", "known_error": "In our tests on over 100 crystals, our DFT code's and VASP's mean charges of an element differed by 0.01 e in the median, and by about 0.3 e at most, in perchlorates, where our DFT code's match a calculation with all the electrons."}, "notes": ["Sites are numbered by element in the order of the structure's list, and are given only where an element's atoms differ by 0.05 e or more.", "A Bader charge is not an oxidation state: in a salt it's usually smaller, and in an alloy it also counts how the atoms share the space.", "Our own script averages the atoms' charges, and gives any maximum of the density on a bond between two like atoms of a non-metal or metalloid to those atoms.", "Electrons between the atoms, as in an electride, count as an atom's unless the density has a maximum there.", "The values leave out spin–orbit coupling."], "values": {"mean_charges_e": {"Ba": 1.34, "Au": -0.75, "Bi": 0.08}, "charges_of_unlike_sites_e": {"Au1": -0.87, "Au2": -0.64}, "mean_basin_volumes_Å3": {"Ba": 28.2, "Au": 27.4, "Bi": 29.4}}, "structure": {"cell": {"a": 5.071, "b": 4.848, "c": 11.528, "beta": 91.59}, "sites": [["Ba", "2e", 0.2229, 0.25, 0.2438], ["Au", "2e", 0.2481, 0.25, 0.6383], ["Au", "2e", 0.8325, 0.25, 0.0027], ["Bi", "2e", 0.3237, 0.25, 0.8787], ["Bi", "2e", 0.7459, 0.25, 0.5023]], "relaxed_in": "r²SCAN+rVV10", "starting_structure": "a calculated one, made by putting other elements into a structure from the Materials Project or the Crystallography Open Database and relaxing it with the learned potential PET-OMat"}, "ground_state": {"method": "r²SCAN+rVV10", "program": "our DFT code", "energy_above_hull_meV_per_atom": 0, "magnetic_order": "none"}, "run_times": {"this_property": ["Our DFT code, r²SCAN+rVV10 single point with Bader charges (10 atoms, 294 k-points): 20 s on 16 vCPUs (AMD EPYC)."]}}